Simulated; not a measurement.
{"formula": "Ir4GaAl3", "space_group": "P4/mmm", "property": "relaxed structure and formation energy", "method": {"name": "r²SCAN", "program": "our DFT code", "known_error": "On alloys and other crystals with few anions or none in our tests, it missed measured formation enthalpies by 0.05 eV per atom and volumes by 1.5% on average. Its competing phases and elements may have used any of our builds. Put on one zero, their energies agreed within 0.13 meV per atom in nine of ten, but about one magnetic run in fifty ended in another state."}, "notes": ["A learned potential took the relaxation's first steps, and DFT finished it. No distortion of lower symmetry was looked for, except any that an order of spins or orbitals brings, so the crystal may be unstable against one.", "The values with spin–orbit coupling rest on a further run, with no atom moved. All the others leave it out. In our tests on six compounds, our DFT code and VASP differed by 0.01 eV per atom on average in the coupling's effect on the formation energy.", "The hull is built from a list of measured and predicted phases of these elements, in the same method. Most of those were relaxed by a learned potential and then loosely by DFT, which in a few left the potential's cell as it was.", "In our tests the cohesive energies of 22 transition metals missed by 0.4 eV per atom on average, and a compound carries its elements' errors in proportion.", "The states at the Fermi level are averaged over about 0.1 eV.", "A label such as Ir1 counts that element's sites, in the structure's order.", "The formation energy is relative to fcc Ir, α-Ga and fcc Al.", "Our list of phases has no other structure of this formula, so none was compared."], "structure": {"cell": {"a": 3.002, "c": 12}, "sites": [["Ir", "2g", 0, 0, 0.1266], ["Ir", "2g", 0, 0, 0.3755], ["Ga", "1c", 0.5, 0.5, 0], ["Al", "1d", 0.5, 0.5, 0.5], ["Al", "2h", 0.5, 0.5, 0.2511]], "relaxed_in": "r²SCAN", "before_relaxation": {"source": "a calculated one from the Alexandria database", "space_group": "P4/mmm", "cell": {"a": 2.964, "c": 12.699}, "sites": [["Ir", "2g", 0, 0, 0.1306], ["Ir", "2g", 0, 0, 0.3776], ["Ga", "1c", 0.5, 0.5, 0], ["Al", "1d", 0.5, 0.5, 0.5], ["Al", "2h", 0.5, 0.5, 0.2527]]}}, "values": {"formation_energy_eV_per_atom": -0.883, "energy_above_hull_meV_per_atom": 6, "cohesive_energy_eV_per_atom": 6.15, "band_gap_eV": 0.0, "states_at_fermi_level_per_eV_per_atom": 0.2, "unenhanced_sommerfeld_coefficient_mJ_per_K2_per_mol_of_atoms": 0.47, "density_g_per_cm3": 14.12, "volume_Å3_per_atom": 13.51, "magnetic_order": "none", "formation_energy_with_spin_orbit_eV_per_atom": -0.854, "band_gap_with_spin_orbit_eV": 0.0, "states_at_fermi_level_with_spin_orbit_per_eV_per_atom": 0.2, "dimensions_of_bonding": 3, "is_polar": false, "nearest_neighbours_Å": {"Ir–Al": 2.6, "Ir–Ga": 2.61}, "neighbours": {"Ir1": "4 Al at 2.60 Å, 4 Ga at 2.61 Å and 6 Ir (1 at 2.99, 4 at 3.00 and 1 at 3.04 Å)", "Ir2": "8 Al at 2.60 Å and 6 Ir (2 at 2.99 and 4 at 3.00 Å)", "Ga": "8 Ir at 2.61 Å, 4 Ga at 3.00 Å and 2 Al at 3.01 Å", "Al1": "8 Ir at 2.60 Å and 6 Al (2 at 2.99 and 4 at 3.00 Å)", "Al2": "8 Ir at 2.60 Å, 5 Al (1 at 2.99 and 4 at 3.00 Å) and 1 Ga at 3.01 Å"}, "lowest_mixture_of_other_formulas": [{"formula": "IrAl", "space_group": "Pm-3m", "share_of_atoms": 0.75, "formation_energy_eV_per_atom": -1.037, "structure_is_from": "the Materials Project"}, {"formula": "IrGa", "space_group": "C2/m", "share_of_atoms": 0.25, "formation_energy_eV_per_atom": -0.441, "structure_is_by_analogy": true}], "energy_above_that_mixture_meV_per_atom": 6}, "notes_on_the_results": {"notes": ["The IrGa in the mixture lies 11 meV per atom below a measured form, which is in space group Pm-3m (COD 1523837).", "The relaxed crystal is itself among the listed phases, one from Alexandria.", "No lower state came from starting with parallel spins.", "Its electrons could fill whole bands, but these overlap the next by at least 0.77 eV."]}, "run_times": {"relaxation_and_ground_state": ["The learned potential PET-MAD, first guess at the structure, which DFT may not use (8 atoms): 18 s on 4 vCPUs (AMD EPYC).", "Our DFT code, r²SCAN single point, 5 runs (8 atoms): from 9 s (98 k-points, spin-polarised) to 13 s (768 k-points) on 4 vCPUs (AMD EPYC), summing to 53 s.", "Our DFT code, r²SCAN relaxation (8 atoms, 324 k-points, 5 steps): 18 s on 4 vCPUs (AMD EPYC).", "Our DFT code, r²SCAN single point with band energies (8 atoms, 392 k-points, bands at 207 k-points): 18 s on 4 vCPUs (AMD EPYC).", "Our DFT code, r²SCAN single point with density of states (8 atoms, 200 k-points, 1,600-point k-mesh for the density of states): 14 s on 4 vCPUs (AMD EPYC).", "Our DFT code, r²SCAN+SOC single point with density of states (8 atoms, 200 k-points, 1,600-point k-mesh for the density of states): 14 s on 16 vCPUs (AMD EPYC).", "Together these used 12 vCPU-minutes."]}}